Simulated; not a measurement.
{"formula": "Rb2Se2", "space_group": "P-62m", "property": "infrared spectrum", "method": {"name": "r²SCAN+rVV10, from the harmonic vibrations at Γ and the Born charges, with the response to a field in r²SCAN", "program": "dft", "known_error": "In our tests of r²SCAN on 200 measured infrared and Raman lines of 41 crystals, half of the frequencies were within 1.6% and nine in ten within 7%, soft ones worst, but no intensity was compared with a measurement."}, "notes": ["By symmetry, the optical modes are 4A1′ + 5E″, seen in Raman spectra alone; 3A2″, seen in infrared spectra alone; 6E′, seen in both Raman and infrared spectra; and A1″ + 3A2′, seen in neither.", "Only a few kinds of bond are examined in naming a mode's motion, so it may also stretch others.", "The lines are at their harmonic, transverse frequencies. Stability away from Γ wasn't calculated. Intensities are areas, averaged over directions and for a mole of the formula as it's written. A relative one has the largest as 100, and is null where symmetry forbids the line. Brackets give the direction of the field that is absorbed. Only the main shares of the kinetic energy are given.", "The remaining notes are on the crystal's structure and ground state.", "A real form can lie above another if it is made at high pressure or temperature. DFT can also misrank two forms, as r²SCAN puts rutile above anatase, and hcp Co above bcc.", "The gap in r²SCAN+rVV10 is typically 20 to 30% too narrow, by our tests."], "values": {"infrared_active_lines": 9, "strongest_line_cm-1": 112, "its_intensity_km_per_mol": 66.6, "total_intensity_km_per_mol": 169, "highest_polar_longitudinal_frequency_cm-1": 137, "lines": [{"frequency_cm-1": 40, "symmetry": "E″", "relative_intensity": null, "raman_active": true, "kinetic_energy": "Rb 55%, Se 45%"}, {"frequency_cm-1": 51, "symmetry": "E″", "relative_intensity": null, "raman_active": true, "kinetic_energy": "Rb 68%, Se 32%"}, {"frequency_cm-1": 55, "symmetry": "A1″", "relative_intensity": null, "raman_active": false, "kinetic_energy": "Se 100%", "motion": "shifts Se₂ groups"}, {"frequency_cm-1": 56, "symmetry": "A2″ (∥ c)", "relative_intensity": 0, "raman_active": false, "kinetic_energy": "Se 95%", "motion": "shifts Se₂ groups"}, {"frequency_cm-1": 62, "symmetry": "E′ (⊥ c)", "relative_intensity": 0, "raman_active": true, "kinetic_energy": "Se 54%, Rb 46%"}, {"frequency_cm-1": 66, "symmetry": "E′ (⊥ c)", "relative_intensity": 0, "raman_active": true, "kinetic_energy": "Rb 65%, Se 35%"}, {"frequency_cm-1": 72, "symmetry": "A2′", "relative_intensity": null, "raman_active": false, "kinetic_energy": "Rb 100%"}, {"frequency_cm-1": 72, "symmetry": "E″", "relative_intensity": null, "raman_active": true, "kinetic_energy": "Se 93%", "motion": "turns Se₂ groups"}, {"frequency_cm-1": 73, "symmetry": "A1′", "relative_intensity": null, "raman_active": true, "kinetic_energy": "Rb 100%"}, {"frequency_cm-1": 76, "symmetry": "A2″ (∥ c)", "relative_intensity": 58, "raman_active": false, "kinetic_energy": "Rb 63%, Se 37%"}, {"frequency_cm-1": 79, "symmetry": "E′ (⊥ c)", "relative_intensity": 11, "raman_active": true, "kinetic_energy": "Rb 93%"}, {"frequency_cm-1": 82, "symmetry": "A2″ (∥ c)", "relative_intensity": 17, "raman_active": false, "kinetic_energy": "Rb 80%, Se 20%"}, {"frequency_cm-1": 85, "symmetry": "E″", "relative_intensity": null, "raman_active": true, "kinetic_energy": "Se 71%, Rb 29%", "motion": "turns Se₂ groups"}, {"frequency_cm-1": 93, "symmetry": "E″", "relative_intensity": null, "raman_active": true, "kinetic_energy": "Se 60%, Rb 40%", "motion": "turns Se₂ groups"}, {"frequency_cm-1": 98, "symmetry": "E′ (⊥ c)", "relative_intensity": 3, "raman_active": true, "kinetic_energy": "Se 61%, Rb 39%", "motion": "shifts Se₂ groups"}, {"frequency_cm-1": 99, "symmetry": "A1′", "relative_intensity": null, "raman_active": true, "kinetic_energy": "Rb 100%"}, {"frequency_cm-1": 99, "symmetry": "A2′", "relative_intensity": null, "raman_active": false, "kinetic_energy": "Rb 100%"}, {"frequency_cm-1": 109, "symmetry": "E′ (⊥ c)", "relative_intensity": 63, "raman_active": true, "kinetic_energy": "Rb 51%, Se 49%"}, {"frequency_cm-1": 112, "symmetry": "E′ (⊥ c)", "relative_intensity": 100, "raman_active": true, "kinetic_energy": "Rb 54%, Se 46%"}, {"frequency_cm-1": 257, "symmetry": "A2′", "relative_intensity": null, "raman_active": false, "kinetic_energy": "Se 100%", "motion": "stretches Se–Se"}, {"frequency_cm-1": 257, "symmetry": "A1′", "relative_intensity": null, "raman_active": true, "kinetic_energy": "Se 100%", "motion": "stretches Se–Se"}, {"frequency_cm-1": 268, "symmetry": "A1′", "relative_intensity": null, "raman_active": true, "kinetic_energy": "Se 100%", "motion": "stretches Se–Se"}]}, "structure": {"cell": {"a": 9.272, "c": 6.145}, "sites": [["Rb", "3f", 0.3134, 0, 0], ["Rb", "3g", 0.6479, 0, 0.5], ["Se", "2e", 0, 0, 0.3045], ["Se", "4h", "1/3", "2/3", 0.1969]], "relaxed_in": "r²SCAN+rVV10", "starting_structure": "a calculated one from the Materials Project"}, "ground_state": {"method": "r²SCAN+rVV10", "program": "dft", "energy_above_hull_meV_per_atom": 14, "magnetic_order": "none"}, "notes_on_the_results": {"notes": ["The Born charges, as means over directions and each element's atoms, are 1.09 for Rb and −1.09 for Se.", "The remaining notes are on the crystal's structure and ground state.", "The crystal lies 14 meV per atom above another structure of this formula, one built by analogy with a form of RbTe, in space group Pbam."]}, "run_times": {"this_property": ["r²SCAN+rVV10 finite-difference Γ-point phonons with their ground state (12 atoms, 80 k-points): 70 s on 16 vCPUs (AMD EPYC).", "r²SCAN DFPT permittivity and Born charges with their ground state (12 atoms, 80 k-points, further k-points of its own for the field's response): 41 s on 16 vCPUs (AMD EPYC).", "Together these used 30 vCPU-minutes."]}}